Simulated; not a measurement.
{"formula": "AgScS2", "space_group": "P-3m1", "property": "point defect", "of": {"defect": "S vacancy"}, "method": {"name": "HSE06 supercell at one k-point, with the atoms held where r²SCAN left them after a search in PBEsol, and corrected for its size", "program": "VASP 6.6.1, with our DFT code for the band gap and the permittivities, and pydefect 0.10.1 for the correction", "known_error": "Seven anion vacancies' levels were 0.5 eV from measured ones on average."}, "notes": ["Charges from +2 to 0 were calculated, in a supercell of 48 atoms whose images lie 9.8 Å apart. There, at one mean-value k-point, away from Γ, VASP relaxed six defect structures with PBEsol, and then, with r²SCAN, the best at each charge that the defect held. A relaxation stops, often at its first step in the second functional, once it is predicted to gain under 4 meV more in the first or 8 meV in the second, and that gain is counted. One that runs out of steps may have up to 50 meV left. The size correction (after Kumagai and Oba) uses a static permittivity of 15 to 30 by axis.", "The remaining notes are on the crystal's structure and ground state.", "r²SCAN puts Cu's and Ag's filled d levels too high, so such a compound's gap is typically 0.6 to 1.1 eV too narrow, and can close."], "caution": "Some of these results are doubtful; see the notes after them.", "structure": {"cell": {"a": 3.718, "c": 6.434}, "sites": [["Ag", "1a", 0, 0, 0], ["Sc", "1b", 0, 0, 0.5], ["S", "2d", "1/3", "2/3", 0.2739]], "relaxed_in": "r²SCAN", "starting_structure": "a calculated one from the Open Quantum Materials Database"}, "values": {"host_band_gap_eV": 1.94, "stable_charges": [2, 0], "further_charges_may_be_stable": true, "transition_levels": [{"charges": "+2/0", "above_valence_band_eV": 1.05, "below_conduction_band_eV": 0.89}]}, "ground_state": {"method": "r²SCAN", "program": "our DFT code", "energy_above_hull_meV_per_atom": 0, "magnetic_order": "none"}, "notes_on_the_results": {"notes": ["VASP then ran HSE06 on three of the defect's structures and on the perfect cell, with the atoms held. Those are the states that were stable in r²SCAN or might become so, and the hybrid hasn't tested any other charge. The valence-band top is the perfect cell's highest level, moved by r²SCAN's step from its k-point to the true top, and the gap of 1.9 eV is HSE06's by our DFT code.", "As the Fermi level rises through the gap, the defect's charge goes from +2 to 0. (+2/0) lies 1.05 eV above the valence-band top and 0.89 eV below the conduction-band bottom. It takes more than one electron at once (negative U), and there the charge +1 lies 0.17 eV higher. No negative state was found to be stable in the gap.", "Counting from the valence-band top, the study from r²SCAN's energies, in the same gap, has (+2/0) at 0.89 eV.", "At a charge of +2, its 3 nearest Sc (at first 2.59 Å away) move about 0.25 Å outwards, and its 3 nearest Ag (at first 2.78 Å away) move about 0.1 Å outwards. At a charge of 0, its 3 nearest Sc (at first 2.59 Å away) move about 0.15 Å outwards, and its 3 nearest Ag (at first 2.78 Å away) move about 0.75 Å inwards.", "No run was made at a negative charge, since the search stops where PBEsol shows no level of the defect's own for more electrons, so such a state isn't ruled out.", "Another form of this crystal is 4 meV per atom lower, so this one may be unstable to a distortion that this supercell can't hold."]}, "run_times": {"this_property": ["Our DFT code, r²SCAN single point (4 atoms, 144 k-points): 7 s on 4 vCPUs (Intel Xeon).", "Our DFT code, HSE06 single point with band energies (4 atoms, 243 k-points, bands at 3 k-points): 30 s on 16 vCPUs (Intel Xeon).", "Our DFT code, r²SCAN single point with band energies (4 atoms, 288 k-points, bands at 4 k-points): 8 s on 4 vCPUs (Intel Xeon).", "Our DFT code, r²SCAN DFPT Γ-point phonons, permittivity and Born charges with their ground state (4 atoms, 243 k-points, further k-points of its own for the field's response): 41 s on 4 vCPUs (AMD EPYC).", "Our DFT code, r²SCAN DFPT Γ-point phonons with their ground state (4 atoms, 972 k-points): 13 s on 16 vCPUs (AMD EPYC).", "pydefect, finite-size charge corrections, 8 runs: 2 s each on 4 vCPUs (AMD EPYC), summing to 16 s.", "Its runs, timed or not, include those on the perfect crystal, and the semilocal search for the defect's structures."]}}